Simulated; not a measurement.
{"formula": "NaWBr6", "space_group": "C2/c", "property": "magnetic ground state among collinear orders", "method": {"name": "r²SCAN+U+rVV10 (U = 3 eV on W)", "program": "dft", "known_error": "On oxides and halides with a U in our tests, it told rightly whether a magnet has a net moment or is an antiferromagnet in 158 of 184, missed measured ordered moments by 0.3 μB on average, and gave an order to 10 of 11 that really have none. Its competing phases and elements may have used any of our builds. Put on one zero, their energies agreed within 0.13 meV per atom in nine of ten, but about one magnetic run in fifty ended in another state."}, "notes": ["The moments are spins alone, and a site's is that within a sphere whose radius is about 0.4 of its atom's shortest bond. That holds only a third to three quarters of a 4d or 5d ion's spin.", "A label such as Br1 counts that element's sites, in the structure's order.", "The values with spin–orbit coupling rest on a further run, with no atom moved and the spins started along c. All the others leave it out.", "The magnetic orders were compared without spin–orbit coupling, which is strong on W, and can change which is lowest."], "caution": "Some of these results are doubtful; see the notes after them.", "values": {"magnetic_order": "antiferromagnetic", "kind_of_order_is_decided_in_this_method": true, "net_moment_μB_per_formula_unit": 0.0, "site_moments_μB": {"W": [0.75, -0.75], "Br1": [0.03, -0.03]}, "with_spin_orbit": {"sizes_of_spin_moments_μB": {"W": 0.73}}, "without_it_on_the_same_k_points": {"sizes_of_spin_moments_μB": {"W": 0.75}}, "list_of_orders": [{"order": "spins opposed in all of the W–W pairs at 6.86 Å, all at 7.01 Å and none at 7.05 Å", "energy_meV_per_magnetic_atom": -3.9}, {"order": "the ground state's order (spins opposed in none of the W–W pairs at 6.86 Å, all at 7.01 Å and all at 7.05 Å)", "energy_meV_per_magnetic_atom": -3.9}, {"order": "spins opposed in half of the W–W pairs at 6.86 Å, half at 7.01 Å and none at 7.05 Å", "energy_meV_per_magnetic_atom": -2.0}, {"order": "spins opposed in none of the W–W pairs at 6.86 Å, half at 7.01 Å and half at 7.05 Å", "energy_meV_per_magnetic_atom": -2.0}, {"order": "parallel spins", "energy_meV_per_magnetic_atom": 0}]}, "structure": {"cell": {"a": 9.81, "b": 9.601, "c": 10.211, "beta": 89.49}, "sites": [["Na", "4e", 0, 0.5107, 0.25], ["W", "4c", 0.25, 0.25, 0], ["Br", "8f", 0.0172, 0.1827, 0.0673], ["Br", "8f", 0.181, 0.5038, -0.001], ["Br", "8f", 0.1844, 0.2266, 0.7636]], "relaxed_in": "r²SCAN+U+rVV10 (U = 3 eV on W)", "starting_structure": "a calculated one from the Alexandria database"}, "ground_state": {"method": "r²SCAN+U+rVV10", "program": "dft", "energy_above_hull_meV_per_atom": 25}, "notes_on_the_results": {"notes": ["By their coarse meshes of k-points, the list's energies can be several meV off.", "Spins are parallel out to 6.86 Å, and opposed in all of the W–W pairs at 7.01 Å and in all at 7.05 Å. The spins form alternating (001) layers, 5.1 Å apart. With its spins parallel, the net moment is 1.00 μB per formula unit, which counts the spin outside the spheres too.", "This is the lowest state found from 15 collinear starts. The list's distances and energies, per W, are from rougher runs with fewer k-points, on the structure relaxed from parallel spins. With the full k-points, and relaxed only where that promised a gain, this state lies 3.9 meV per W below parallel spins. Relaxing this order promised next to no gain, so its structure is the one to which the parallel start relaxed. The list leaves out further states, from −1.9 up.", "The electrons with a U may settle in several states, and this is the lowest that a search found in this cell.", "The gap in r²SCAN+U+rVV10 may be too narrow, but a U on Mo or W can also open a gap in a crystal that is really a metal."]}}